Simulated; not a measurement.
{"formula": "YbAgGe", "space_group": "P-62m", "property": "relaxed structure and ground state", "method": {"name": "rVV10", "program": "VASP 6.6.1", "in_general": "The crystal is relaxed with density functional theory in VASP, a plane-wave PAW code, using rVV10, a nonlocal van der Waals functional, with spin. DFT starts from a learned potential's guess (PET-MAD or PET-OMat) where that lies near the starting structure, and from the starting structure too where the guess goes far. A few collinear magnetic orders are tried wherever a moment survives, and the relaxation keeps the starting symmetry unless such an order lowers it. All this is at 0 K, for perfectly ordered crystals, without zero-point energy, spin–orbit coupling or a Hubbard U. VASP gives the energies, forces and stresses, and our own optimiser moves the atoms and the cell, with the stress corrected for the finite cutoff."}, "notes": ["Yb's 4f electrons are in the valence. Functionals often place such levels poorly, and we haven't tested rVV10 on them."], "structure": {"cell": {"a": 7.211, "c": 4.276}, "sites": [["Yb", "3f", 0.4204, 0, 0], ["Ag", "3g", 0.7517, 0, 0.5], ["Ge", "1a", 0, 0, 0], ["Ge", "2d", "1/3", "2/3", 0.5]], "relaxed_in": "rVV10", "starting_structure": "a measured one from the Crystallography Open Database", "before_relaxation": {"space_group": "P-62m", "cell": {"a": 7.052, "c": 4.139}, "sites": [["Yb", "3f", 0.4184, 0, 0], ["Ag", "3g", 0.7499, 0, 0.5], ["Ge", "1a", 0, 0, 0], ["Ge", "2d", "1/3", "2/3", 0.5]]}}, "values": {"volume_Å3_per_atom": 21.39, "density_g_per_cm3": 9.15, "formation_energy_eV_per_atom": -0.473, "band_gap_eV": 0.0, "magnetic_order": "none"}, "measured": ["Measured at an unlisted temperature: a = 7.052 Å and c = 4.139 Å (Zeitschrift für Kristallographie 212, 58, 1997; COD 8103393). The relaxed volume is 8.0% larger. In the measured cell, the relaxed fractional coordinates put every atom within 0.02 Å of its measured place."], "notes_on_the_results": {"notes": ["Relaxed YbAgGe: space group P-62m, 9 atoms in the primitive cell, 21.39 Å³ per atom, 9.15 g/cm³", "Neighbours: Yb has 5 Ge (1 at 3.03 and 4 at 3.04 Å) and 6 Ag (2 at 3.21 and 4 at 3.40 Å). Ag has 4 Ge (2 at 2.76 and 2 at 2.79 Å), 2 Ag at 3.10 Å and 6 Yb (2 at 3.21 and 4 at 3.40 Å). Ge1 has 6 Ag at 2.79 Å and 3 Yb at 3.03 Å. Ge2 has 3 Ag at 2.76 Å and 6 Yb at 3.04 Å. The shortest Yb–Yb distance is 3.74 Å.", "DFT ends in this structure both from the starting structure and from a learned potential's guess.", "Formation energy: −0.473 eV per atom, from fcc Yb (space group Fm-3m), fcc Ag (space group Fm-3m) and Ge (space group Fd-3m).", "Magnetism: no moments. No lower state came from starting with parallel spins.", "Band gap (rVV10): none, so it is a metal. The density of states at the Fermi level, averaged over about 0.1 eV, is 1.25 per eV per atom."]}, "run_times": {"this_calculation": ["VASP, rVV10 single point, 5 runs (9 atoms): from 1.9 min (36 k-points, spin-polarised, light settings) to 5.0 min (200 k-points, light settings) on 16 vCPUs, summing to 15 min.", "The learned potential PET-OMat, finite-difference Hessian to precondition DFT's relaxation, 3 runs (9 atoms): 10 to 12 s each on 4 vCPUs (AMD EPYC), summing to 34 s.", "VASP, rVV10 relaxation, 3 runs (9 atoms): from 4.0 min (54 k-points, 3 steps) to 29 min (360 k-points, 12 steps) on 16 vCPUs, summing to 44 min.", "VASP, rVV10 single point with band energies (9 atoms, 324 k-points, bands at 78 k-points): 7.5 min on 16 vCPUs (AMD EPYC).", "Together these used 18 vCPU-hours."]}}